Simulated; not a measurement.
{"title": "On fluorinated rutile SnO₂(110), with 9.3 F per nm², one Sn atom takes 1 Me₂amd in exchange for the surface's halide", "sort": "ligand exchange", "process": "A model of a step in thermal atomic layer etching. Materials and reagents are varied systematically, so this pair needn't be a known or workable etch.", "surface": "fluorinated rutile SnO₂(110), with 9.3 F per nm². The reacting atom is one of the top Sn atoms, chosen for its bonds to F. It starts with 5 O and 1 F as neighbours, of which 1 F is terminal.", "notation": "Each energy is that of its equation's right side less the left, so it's negative where energy is released. What isn't in square brackets is a gas. Me₂amd is N,N'-dimethylacetamidinate.", "series": [{"series": "On fluorides and fluorinated surfaces, a metal atom takes 1 Me₂amd in exchange for the surface's halide", "what_changes": "the surface", "here": "fluorinated rutile SnO₂(110), with 9.3 F per nm²"}, {"series": "On fluorinated rutile SnO₂(110), with 9.3 F per nm², one Sn atom takes 1 of an anionic ligand in exchange for the surface's halide", "what_changes": "the ligand", "here": "Me₂amd"}, {"series": "On fluorinated rutile SnO₂(110), with 9.3 F per nm², one Sn atom takes one Me₂amd after another", "what_changes": "their number", "here": 1}], "method": {"slab": "The slab was cut from the bulk crystal, with 4 trilayers, of which the lowest 2 are held. Some of the top layer's O were each exchanged for two F, at places that were sought with the learned potential PET-MAD and ranked in r²SCAN+rVV10. Its back has the same ending, which is held too. For this record DFT relaxed all but the 78 held atoms of the slab's 156 (Sn₄₈O₈₄F₂₄), in a periodic cell of 11.71 by 11.71 Å at 70° (1.29 nm²) that is 35 Å high.", "dft": "Plane-wave PAW DFT in our DFT code, with a cutoff of 570 eV (around which the plane waves fade out), the Γ point alone, Gaussian smearing of 0.02 eV and a dipole correction. Each gas is one molecule in a box, at the same cutoff. Structures were converged on r²SCAN+rVV10's own forces, to 0.03 eV/Å unless a doubt says otherwise, by our optimiser, in which a learned potential only chooses the next point. Each energy is then a single point with a search for lower electronic states, magnetic ones included. The values in HSE06-D3(BJ), rev-vdW-DF2, RPBE and ωB97M-V are such single points on r²SCAN+rVV10's structures, and not those methods' own minima or saddles. RPBE has no dispersion term, so can put a state that dispersion binds, as it does a large adsorbed molecule, far too high.", "search": "Each changed surface was searched with the potential PET-MAD-S 1.6, learned from r²SCAN without spin, with D3(BJ) added, in 144 to 768 relaxations from random starts, short hot dynamics, ligands placed anew and hops of anions. Only forms in which every ligand is whole and bonded to the reacting atom, and no other metal atom has moved by over 1.6 Å, were counted. Those counts include a deeper search, from new starts and with more moves of anions, for the surface without its Sn atom and 4 F. The vacancy was also searched without the limit on moves, which gained 0.1 eV at most. Molecules' shapes and spins were searched with the learned potential OrbMol-v2. DFT relaxed the lowest one or few of each, and its own lowest is given. A lower form may exist."}, "known_errors": ["This sort missed our check against the temperatures at which chlorosilanes and TiCl₄ begin to etch fluoride powders, which tests only an order. Over 17 cases, the energy of an atom's whole removal from one flat face in r²SCAN+rVV10 put 28 of 38 like pairs (74%) in the measured order, where the mark was 75% and chance gives 50%. Those cases rest on seven slabs, and no other ligand or sort of surface was tested.", "A search with twice the effort and another seed led DFT to a form of one of the changed surfaces over 0.1 eV lower in 11 of 46 repeated cases (by up to 1.33 eV). Those repeats were made without any deeper search. On halides, slabs with 1.5 to 2.1 times the atoms changed 12 cases' energies by 0.076 eV on average (2.1% of their mean size), and by at most 0.22. VASP, on the same structures and where it found the same total moments, changed 26 cases' energies by 0.035 eV on average (1.3% of their mean size), and by at most 0.18. A finer k-mesh changed 24 cases' energies by 0.007 eV on average (0.2% of their mean size), and by at most 0.08.", "With two or more ligands on the atom, one search alone can miss a far lower form. ", "Molecules and crystals passed our check of the changes between like cases, against measured or tabulated enthalpies, which include the vibrations that these energies lack. r²SCAN+rVV10's mean errors, with their shares of the enthalpies' mean size, were 0.17 eV (5%) for 19 sublimations of halides, 0.10 eV (9%) for 13 gaseous dimers and adducts, 0.31 eV (33%) for 9 gas reactions that each exchange two to four F for Cl (half of it from InF₃ alone) and 0.33 eV (35%) for 4 reactions that form gaseous acetylacetonates. In the first two groups its values mostly lie above the enthalpies. On r²SCAN+rVV10's structures the four shares were 4, 8, 50 and 52% in HSE06-D3(BJ); 11, 10, 39 and 46% in rev-vdW-DF2; 43, 42, 41 and 53% in RPBE; 4, 5, 35 and 24% in ωB97M-V.", "Energies are electronic ones, extrapolated to no smearing, with no zero-point, thermal or entropy terms and no spin–orbit coupling. They hold for this slab and coverage, and the slab's size wasn't varied for this case.", "These are differences between minima. No barrier was calculated, nor any decomposition of the ligands, and each gas is the one written molecule, though some would condense or form larger ones."], "doubts": ["Binding on this face changes with the number of layers. On the bare slab, split water is bound about 0.1 eV (6%) more weakly than with five or six."], "values": [{"quantity": "energy to take up the last ligand from its acid", "definition": "[the starting surface] + H(Me₂amd) → [the surface with 1 Me₂amd on its Sn atom and 1 F fewer] + HF", "eV": {"r²SCAN+rVV10": -0.25, "HSE06-D3(BJ)": -0.28, "rev-vdW-DF2": -0.21, "RPBE": 1.05}, "agreement": "The 3 methods with dispersion agree on the sign, and span 0.07 eV, or 28% of r²SCAN+rVV10's value. RPBE, without dispersion, has the opposite sign to r²SCAN+rVV10."}, {"quantity": "energy for the atom to leave with its ligands", "definition": "[the surface with 1 Me₂amd on its Sn atom and 1 F fewer] → [the surface without its Sn atom and 4 F] + SnF₃(Me₂amd)", "eV": {"r²SCAN+rVV10": 5.54, "HSE06-D3(BJ)": 5.31, "rev-vdW-DF2": 4.27, "RPBE": 1.21}, "agreement": "The 3 methods with dispersion agree on the sign, and span 1.27 eV, or 23% of r²SCAN+rVV10's value. RPBE, without dispersion, has the same sign as r²SCAN+rVV10."}, {"quantity": "energy for the atom to leave as its plain halide", "definition": "[the starting surface] → [the surface without its Sn atom and 4 F] + SnF₄", "eV": {"r²SCAN+rVV10": 5.96, "HSE06-D3(BJ)": 5.73, "rev-vdW-DF2": 4.69, "RPBE": 2.67, "ωB97M-V": 5.98}, "agreement": "The 4 methods with dispersion agree on the sign, and span 1.29 eV, or 22% of r²SCAN+rVV10's value. RPBE, without dispersion, has the same sign as r²SCAN+rVV10."}, {"quantity": "energy of the whole removal from this site", "definition": "[the starting surface] + H(Me₂amd) → [the surface without its Sn atom and 4 F] + SnF₃(Me₂amd) + HF", "eV": {"r²SCAN+rVV10": 5.29, "HSE06-D3(BJ)": 5.03, "rev-vdW-DF2": 4.06, "RPBE": 2.27, "ωB97M-V": 5.34}, "agreement": "The 4 methods with dispersion agree on the sign, and span 1.28 eV, or 24% of r²SCAN+rVV10's value. RPBE, without dispersion, has the same sign as r²SCAN+rVV10."}], "states": {"about": "All of these are r²SCAN+rVV10's, unless a key names another method. An atom's number is its place in the cell, and a bonded neighbour is any atom within about 1.3 times the sum of the covalent radii. A slab's gap and edges are those of the whole thin slab at its k-points, surface states and underside included, so they aren't the material's own. Where a molecule has no bound empty level, its LUMO is a state of its box. The dipole is the whole cell's, and is positive where its positive end is on top. Numbers differ from state to state. Positions are those of the reacting atom, its ligands and their bonded neighbours, or of the atoms around a vacancy, with the vacuum along +z.", "each": [{"state": "the starting surface", "formula": "Sn₄₈O₈₄F₂₄", "bonded_neighbours_Å": {"Sn139": "F151 1.90, O109 2.09, O123 2.09, O131 2.09, O127 2.09, O121 2.09"}, "bonds_that_tie_it_to_the_surface_Å": {"Sn139": [2.09, 2.09, 2.09, 2.09, 2.09]}, "bader_charges_e": {"Sn139": 2.65}, "gap_eV": {"r²SCAN+rVV10": 2.17, "HSE06-D3(BJ)": 3.29}, "band_edges_from_the_vacuum_eV": {"r²SCAN+rVV10": {"highest_filled": -9.93, "lowest_empty": -7.76}, "HSE06-D3(BJ)": {"highest_filled": -10.93, "lowest_empty": -7.64}}, "dipole_e_Å": -0.01, "positions_Å": "O109 7.16 0.92 16.07; O121 9.24 0.74 18.04; O123 6.62 -1.09 18.04; O127 5.08 1.10 18.04; O131 7.70 2.94 18.04; Sn139 7.16 0.92 18.15; F151 7.16 0.92 20.05"}, {"state": "the surface with 1 Me₂amd on its Sn atom and 1 F fewer", "formula": "Sn₄₈C₄H₉N₂O₈₄F₂₃", "other_starts_relaxed_by_dft_lie_higher_by_eV": [0.0, 0.0, 0.11], "bonded_neighbours_Å": {"Sn139": "O131 2.06, O109 2.08, O127 2.09, O123 2.09, O121 2.11, N160 2.11"}, "bonds_that_tie_it_to_the_surface_Å": {"Sn139": [2.06, 2.08, 2.09, 2.09, 2.11]}, "ligands'_bonds_to_metal_atoms_Å": ["Me₂amd: N156–Sn136 2.18, N160–Sn139 2.11"], "rise_from_its_starting_place_Å": -0.02, "bader_charges_e": {"Sn139": 2.55, "N156": -1.26, "N160": -1.29, "sum over the ligands": -0.28}, "gap_eV": {"r²SCAN+rVV10": 0.45, "HSE06-D3(BJ)": 1.18}, "band_edges_from_the_vacuum_eV": {"r²SCAN+rVV10": {"highest_filled": -6.48, "lowest_empty": -6.03}, "HSE06-D3(BJ)": {"highest_filled": -7.09, "lowest_empty": -5.91}}, "dipole_e_Å": 1.22, "positions_Å": "O109 7.17 0.89 16.06; O121 9.23 0.72 18.11; O123 6.64 -1.03 18.12; O127 5.05 1.13 18.00; O131 7.78 2.93 17.85; Sn136 6.57 4.52 18.27; Sn139 7.14 1.00 18.13; N156 6.87 3.82 20.32; C157 6.48 4.89 21.25; C158 7.14 2.63 20.83; C159 7.50 2.59 22.30; N160 7.13 1.44 20.20; C161 7.42 0.24 21.00; H162 5.91 5.65 20.71; H163 5.82 4.51 22.02; H164 7.34 5.39 21.69; H165 6.66 2.24 22.90; H166 8.34 1.91 22.45; H167 7.80 3.57 22.65; H168 6.84 0.23 21.92; H169 7.10 -0.64 20.44; H170 8.48 0.15 21.22"}, {"state": "H(Me₂amd)", "formula": "C₄H₁₀N₂", "other_starts_relaxed_by_dft_lie_higher_by_eV": [0.05], "bonded_neighbours_Å": {"H1": "N2 1.00"}, "bader_charges_e": {"H1": 0.39, "N6": -1.24}}, {"state": "HF", "formula": "HF", "bonded_neighbours_Å": {"H1": "F2 0.92"}, "bader_charges_e": {"H1": 0.72, "F2": -0.72}}, {"state": "the surface without its Sn atom and 4 F", "formula": "Sn₄₇O₈₄F₂₀", "other_starts_relaxed_by_dft_lie_higher_by_eV": [0.21, 0.46], "bonded_neighbours_Å": {"O109": "Sn85 1.97, Sn90 1.98", "O121": "Sn135 1.94, Sn143 1.95", "O131": "Sn136 1.94, Sn143 1.95", "O123": "Sn139 1.95, Sn133 1.95", "O127": "Sn139 1.95, Sn134 1.95", "Sn139": "O123 1.95, O127 1.95, O110 2.01, O126 2.16, O129 2.16", "Sn143": "O131 1.95, O121 1.95, O111 2.01, O122 2.11, O132 2.11", "Sn133": "O123 1.95, O128 2.04, O117 2.05, O115 2.06, F144 2.09, F149 2.15"}, "gap_eV": {"r²SCAN+rVV10": 1.68, "HSE06-D3(BJ)": 2.74}, "dipole_e_Å": 1.01, "positions_Å": "O109 7.17 0.92 16.01; O121 9.44 0.78 18.42; O123 6.51 -1.29 18.44; O127 4.86 1.07 18.44; O131 7.81 3.11 18.42; Sn133 7.75 -2.73 18.02; Sn139 4.66 -0.83 18.03; Sn143 9.67 2.67 18.02"}, {"state": "SnF₃(Me₂amd)", "formula": "SnC₄H₉N₂F₃", "bonded_neighbours_Å": {"Sn1": "F3 1.91, F2 1.91, F4 1.92, N5 2.12, N9 2.18, C7 2.59"}, "bader_charges_e": {"Sn1": 2.59, "F2": -0.72, "F3": -0.72, "F4": -0.73, "N5": -1.34, "N9": -1.34}, "homo_lumo_gap_eV": {"r²SCAN+rVV10": 4.26, "HSE06-D3(BJ)": 5.17}, "positions_Å": "Sn1 10.49 7.62 8.95; F2 11.33 9.13 8.13; F3 10.50 6.14 7.75; F4 11.95 7.08 10.08; N5 9.12 7.75 10.55; C6 9.06 7.53 11.97; C7 8.10 8.16 9.78; C8 6.75 8.44 10.33; N9 8.46 8.26 8.52; C10 7.60 8.68 7.43; H11 10.05 7.23 12.31; H12 8.35 6.74 12.24; H13 8.79 8.45 12.52; H14 6.82 9.22 11.10; H15 6.06 8.77 9.56; H16 6.35 7.55 10.81; H17 7.23 9.70 7.58; H18 6.76 8.01 7.29; H19 8.19 8.68 6.52"}, {"state": "SnF₄", "formula": "SnF₄", "bonded_neighbours_Å": {"Sn1": "F5 1.88, F4 1.88, F2 1.88, F3 1.88"}, "bader_charges_e": {"Sn1": 2.72, "F5": -0.68}}]}, "run_times": ["r²SCAN+rVV10 relaxation in our DFT code, with the learned potential PET-MAD choosing the steps, 10 runs (151 to 170 atoms): 72 to 1,176 s each on 16 vCPUs (AMD EPYC, Intel Xeon).", "r²SCAN+rVV10 single point in our DFT code, with a search for lower electronic states, 10 runs (151 to 170 atoms): 98 to 295 s each on 16 vCPUs (AMD EPYC, AMD EPYC 9755, Intel Xeon).", "search for low forms with the learned potential PET-MAD and D3(BJ), 5 runs (151 to 170 atoms): 2,316 to 5,797 s each on 16 vCPUs (AMD EPYC, Intel Xeon).", "search for low forms with the learned potential PET-MAD and D3(BJ) (156 atoms): 2,001 s on 32 vCPUs (Intel Xeon).", "rev-vdW-DF2 single point in our DFT code, with a search for lower electronic states, 4 runs (151 to 170 atoms): 67 to 215 s each on 16 vCPUs (AMD EPYC, AMD EPYC 9755, Intel Xeon).", "RPBE single point in our DFT code, with a search for lower electronic states, 4 runs (151 to 170 atoms): 55 to 132 s each on 16 vCPUs (AMD EPYC, AMD EPYC 9755, Intel Xeon).", "HSE06-D3(BJ) single point in our DFT code, with a search for lower electronic states (156 atoms): 15 s on one H200.", "ωB97M-V single point in our DFT code, with a search for lower electronic states (156 atoms): 35 s on one H200.", "HSE06-D3(BJ) single point in our DFT code, with a search for lower electronic states (170 atoms): 26 s on one H100.", "search for a molecule's low forms with the learned potential OrbMol-v2, 4 runs (2 to 19 atoms): 13 to 83 s each on 8 vCPUs (AMD EPYC).", "r²SCAN+rVV10 relaxation of a molecule in our DFT code, with the learned potential OrbMol-v2 choosing the steps, 5 runs (2 to 19 atoms): 12 to 58 s each on 16 vCPUs (AMD EPYC).", "r²SCAN+rVV10 single point of a molecule in our DFT code, with a search for lower electronic states, 4 runs (2 to 16 atoms): 32 to 47 s each on 8 vCPUs (AMD EPYC).", "rev-vdW-DF2 single point of a molecule in our DFT code, with a search for lower electronic states, 3 runs (2 to 16 atoms): 18 to 47 s each on 8 vCPUs (AMD EPYC).", "RPBE single point of a molecule in our DFT code, with a search for lower electronic states, 3 runs (2 to 16 atoms): 9 to 29 s each on 8 vCPUs (AMD EPYC).", "HSE06-D3(BJ) single point of a molecule in our DFT code, with a search for lower electronic states (16 atoms): 27 s on 16 vCPUs (AMD EPYC).", "ωB97M-V single point of a molecule in our DFT code, with a search for lower electronic states (16 atoms): 129 s on 16 vCPUs (AMD EPYC).", "HSE06-D3(BJ) single point of a molecule in our DFT code, with a search for lower electronic states (2 atoms): 19 s on 8 vCPUs (AMD EPYC).", "ωB97M-V single point of a molecule in our DFT code, with a search for lower electronic states (2 atoms): 66 s on 8 vCPUs (AMD EPYC).", "HSE06-D3(BJ) single point in our DFT code, with a search for lower electronic states, 2 runs (151 atoms): 732 to 964 s each on 16 vCPUs (AMD EPYC, Intel Xeon).", "ωB97M-V single point in our DFT code, with a search for lower electronic states, 2 runs (151 atoms): 1,204 to 1,850 s each on 16 vCPUs (AMD EPYC, Intel Xeon).", "r²SCAN+rVV10 single point of a molecule in our DFT code, with a search for lower electronic states (19 atoms): 48 s on 16 vCPUs (Intel Xeon).", "rev-vdW-DF2 single point of a molecule in our DFT code, with a search for lower electronic states (19 atoms): 30 s on 16 vCPUs (AMD EPYC).", "RPBE single point of a molecule in our DFT code, with a search for lower electronic states (19 atoms): 18 s on 16 vCPUs (AMD EPYC).", "HSE06-D3(BJ) single point of a molecule in our DFT code, with a search for lower electronic states (19 atoms): 11 s on one H100.", "ωB97M-V single point of a molecule in our DFT code, with a search for lower electronic states (19 atoms): 25 s on one H100.", "HSE06-D3(BJ) single point of a molecule in our DFT code, with a search for lower electronic states (5 atoms): 10 s on one H200.", "ωB97M-V single point of a molecule in our DFT code, with a search for lower electronic states (5 atoms): 13 s on one H200."]}